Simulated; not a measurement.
{"formula": "MgZr4SnC2", "space_group": "P-6m2", "property": "relaxed structure and formation energy", "method": {"name": "r²SCAN", "program": "dft", "known_error": "On alloys and other crystals with few anions or none in our tests, it missed measured formation enthalpies by 0.05 eV per atom and volumes by 1.5% on average. Its competing phases and elements may have used any of our builds. Put on one zero, their energies agreed within 0.13 meV per atom in nine of ten, but about one magnetic run in fifty ended in another state."}, "notes": ["A learned potential took the relaxation's first steps, and DFT finished it. No distortion of lower symmetry was looked for, except any that an order of spins or orbitals brings, so the crystal may be unstable against one.", "The values with spin–orbit coupling rest on a further run, with no atom moved. All the others leave it out.", "The hull is built from a list of measured and predicted phases of these elements, in the same method. Most of those were relaxed by a learned potential and then loosely by DFT, which in a few left the potential's cell as it was.", "In our tests the cohesive energies of 22 transition metals missed by 0.4 eV per atom on average, and a compound carries its elements' errors in proportion.", "The states at the Fermi level are averaged over about 0.1 eV.", "A label such as Zr1 counts that element's sites, in the structure's order.", "Our list of phases has no other structure of this formula, so none was compared.", "r²SCAN puts grey tin, the reference for Sn, about 0.1 eV per atom too far below white tin, the metal (against the real difference in Mehl et al., arXiv:2010.07168). So a metal's formation energy can be about 0.1 eV too high for each Sn atom, as our fit to measured intermetallics also finds, with a wide scatter. That changes its energy above the hull only where elemental Sn is a competing phase."], "structure": {"cell": {"a": 3.358, "c": 15.267}, "sites": [["Mg", "1a", 0, 0, 0], ["Zr", "2g", 0, 0, 0.3405], ["Zr", "2h", "1/3", "2/3", 0.1777], ["Sn", "1d", "1/3", "2/3", 0.5], ["C", "2i", "2/3", "1/3", 0.2585]], "relaxed_in": "r²SCAN", "before_relaxation": {"source": "a calculated one from the Open Quantum Materials Database", "space_group": "P-6m2", "cell": {"a": 3.363, "c": 15.279}, "sites": [["Mg", "1a", 0, 0, 0], ["Zr", "2g", 0, 0, 0.3396], ["Zr", "2h", "1/3", "2/3", 0.1761], ["Sn", "1d", "1/3", "2/3", 0.5], ["C", "2i", "2/3", "1/3", 0.2572]]}}, "values": {"formation_energy_eV_per_atom": -0.71, "energy_above_hull_meV_per_atom": 45, "cohesive_energy_eV_per_atom": 6.08, "band_gap_eV": 0.0, "states_at_fermi_level_per_eV_per_atom": 0.44, "unenhanced_sommerfeld_coefficient_mJ_per_K2_per_mol_of_atoms": 1.04, "density_g_per_cm3": 5.92, "volume_Å3_per_atom": 18.64, "magnetic_order": "none", "formation_energy_with_spin_orbit_eV_per_atom": -0.711, "band_gap_with_spin_orbit_eV": 0.0, "states_at_fermi_level_with_spin_orbit_per_eV_per_atom": 0.44, "dimensions_of_bonding": 3, "is_polar": false, "nearest_neighbours_Å": {"Zr–C": 2.3, "Zr–Sn": 3.11, "Mg–Zr": 3.34}, "neighbours": {"Mg": "6 Zr at 3.34 Å and 6 Mg at 3.36 Å [anticuboctahedron]", "Zr1": "3 C at 2.31 Å, 3 Sn at 3.11 Å and 9 Zr (3 at 3.15 and 6 at 3.36 Å)", "Zr2": "3 C at 2.30 Å, 9 Zr (3 at 3.15 and 6 at 3.36 Å) and 3 Mg at 3.34 Å", "Sn": "6 Zr at 3.11 Å and 6 Sn at 3.36 Å [anticuboctahedron]", "C": "6 Zr (3 at 2.30 and 3 at 2.31 Å) [CZr₆ octahedron, angles 86 to 94°]"}, "lowest_mixture_of_other_formulas": [{"formula": "Zr3SnC", "space_group": "Cmcm", "share_of_atoms": 0.521, "formation_energy_eV_per_atom": -0.792, "structure_is_from": "OQMD"}, {"formula": "Zr6C5", "space_group": "C2/m", "share_of_atoms": 0.229, "formation_energy_eV_per_atom": -0.975, "structure_is_from": "Alexandria"}, {"formula": "Zr3SnC2", "space_group": "P6_3/mmc", "share_of_atoms": 0.125, "formation_energy_eV_per_atom": -0.951, "structure_is_by_analogy": true}, {"formula": "Mg", "share_of_atoms": 0.125}], "energy_above_that_mixture_meV_per_atom": 45}, "notes_on_the_results": {"notes": ["Through its 3 C, each Zr shares edges with 3 Zr, and corners with 9 Zr (Zr–C–Zr 93 to 180°). That count leaves out Mg and Sn.", "The formation energy is relative to hcp Mg, ω-Zr (lower in r²SCAN than its usual form), grey Sn and graphite.", "No lower state came from starting with parallel spins."]}, "run_times": {"relaxation_and_ground_state": ["The learned potential PET-MAD, first guess at the structure, which DFT may not use (8 atoms): 11 s on 4 vCPUs (AMD EPYC).", "r²SCAN single point, 5 runs (8 atoms): from 9 s (363 k-points, light settings) to 22 s (900 k-points) on 4 vCPUs (AMD EPYC), summing to 84 s.", "r²SCAN relaxation (8 atoms, 363 k-points, 5 steps): 22 s on 4 vCPUs (AMD EPYC).", "r²SCAN single point with band energies (8 atoms, 432 k-points, bands at 150 k-points): 23 s on 4 vCPUs (AMD EPYC).", "r²SCAN single point with density of states (8 atoms, 162 k-points, 1,296-point k-mesh for the density of states): 23 s on 4 vCPUs (AMD EPYC).", "r²SCAN+SOC single point with density of states (8 atoms, 162 k-points, 1,296-point k-mesh for the density of states): 21 s on 16 vCPUs (AMD EPYC).", "Together these used 16 vCPU-minutes."]}}